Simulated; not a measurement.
{"film": "amorphous In–Ga–Zn oxide (In:Ga:Zn = 2:1:2)", "defect": "one added H", "method": "Plane-wave PAW DFT in VASP 6.6.1, with the potentials In_d, Ga_d_GW, Zn, O and H, at 450 eV, in a periodic amorphous cell of about 72 metal atoms, made self-consistent at the one k-point (¼, ¼, ¼). Each run begins with a rough one in PBEsol, which in a charged cell gives a BRMIX warning, as it starts from neutral atoms. Every run is a single point at a structure that r²SCAN relaxed in our DFT code, in a cell that a learned potential had quenched. A defect's structure is a minimum from a search about one site. It needn't be the lowest there, nor its charge the stable one. The cell has one defect for about 100 O, and a uniform background cancels any charge. Its O are matched to the perfect film's by the least movement, which also names any vacant site, and a distance from the defect is from the nearest of that site and its H. r²SCAN and LAK are meta-GGAs, and HSE06 is a screened hybrid. A shift is a core electron's binding energy, as XPS sees it, less its element's mean in the perfect cell. An initial-state shift has no hole, and is that of the depth of r²SCAN's 1s level, for the metals too. A shift with the hole comes from the cost in total energy of taking an electron from one atom's O 1s, In 3d, Ga 2p or Zn 2p shell and out of the cell, while the valence electrons relax, without spin, and the atoms and the other core electrons are held. That cost less the 1s level's depth is set against its mean over eight O, or two atoms of that metal, drawn at random from the perfect cell, and the difference is added to the initial-state shift. A defect's cell is aligned with the perfect one on the levels of the half of the atoms that lie furthest from the defect. The atoms described are any hydroxyl's O, the nearest metal to any H on metal and, where electrons are trapped, the nearby metal or pair of metals whose spheres gain most s electrons in r²SCAN. Beside an H, those must also match the metals that hold the electrons in our DFT code. If that leaves no O or no metal, the most changed one is added, which is that within 4 Å whose 1s level the defect moves most, up or down. In, Ga and Zn count as bonded to O within 2.65, 2.35 and 2.5 Å, and to H within 2.45, 2.2 and 2.25, and H to O within 1.3.", "film's_making": "The film is modelled by 7 cubic, periodic and stoichiometric cells of 161 atoms, with no surface and no hydrogen of their own. A learned potential cooled each from a melt, at 10 K/ps from 1,900 to 700 K, at no pressure. 1 more of this film's cells was dropped for beginning to crystallise. r²SCAN relaxed the cells to zero pressure, though a cube keeps a shear stress of about 1 GPa, and aged them: it put a vacancy (neutral, and +2) or a proton at each O, or a hydride beside each metal atom, relaxed, undid that and relaxed again, and kept any form that was over 0.04 eV lower with no O–O or metal–metal bond. A wider search can still find lower ones. A sputtered or ALD film isn't made so, and its structure may differ.", "known_errors": "An initial-state shift can have the wrong sign beside a defect: in our first 450 or so defects, r²SCAN's hole added 0.4 to 1.0 eV at a hydroxyl, and took 0.3 to 1.0 eV from a metal with trapped electrons, 0.2 ± 0.1 from a hydride's metal and 0.1 ± 0.2 from an O beside a vacancy. Beside a charged defect that was alone, with no free carriers, the shifts would be roughly 0.2 eV higher for each positive charge and lower for each negative one, which can be 100% of them, and that isn't added. The few drawn atoms leave the zero of the shifts with a hole unsure by about 0.04 eV, or 8% of a shift of 0.5 eV. In five defects' cells, a cutoff of 600 eV or four k-points moved r²SCAN's shifts by at most 0.01 eV, or 2% of their mean size. Between gases, such shifts were within about 5% of those of PySCF with all electrons, though each metal had only two or three gases. No larger cell was tried, and no second code has repeated a film.", "lab_check": "Against hydroxyls' measured O 1s shifts in eight crystalline hydroxides and oxyhydroxides, r²SCAN's were 14% (0.16 eV) off on average, mostly too small, which passes our bar of 25%. LAK's and HSE06's were 12% off. In amorphous InGaZnO₄, ZnGa₂O₄ and ZnAl₂O₄, seven separations of O 1s from a metal's line, less the same in that metal's own oxide, were 92% (0.23 eV) off in r²SCAN, which misses that bar, though the sources themselves scatter by 0.1 to 0.3 eV. The shifts of metal–metal bonds in GaSe and InSe had the right sign and were 33% too small, but are too few for a test. No shift at a vacancy or a hydride was checked.", "series": "XPS shifts: added H atoms in amorphous In–Ga–Zn oxide (In:Ga:Zn = 2:1:2)", "cell": {"name": "cell 5, site 157, from a search of the whole cell", "atoms_with_no_defect": "In28 Ga14 Zn28 O91", "side_Å": 12.76, "film's_density_g/cm³": 6.03}, "charge": "−1", "hydrogen_is": "a hydroxyl", "atoms_within_4_Å_of_the_defect_or_described_below,_by_their_numbers_in_this_cell,_xyz_in_Å": "H 161: 0.00 0.00 0.00; O 98: -1.01 0.06 0.18; O 138: 1.49 -0.07 -0.07; In 9: 1.66 1.62 1.16; In 13: -1.99 -1.21 -1.39; Ga 39: -2.15 1.68 -0.05; In 7: -1.34 0.21 2.45; O 140: -0.12 1.99 2.12; In 12: 2.13 0.39 -2.04; O 157: 0.72 1.88 -2.19; In 18: 2.58 -1.94 0.18; O 74: -0.54 -1.35 -2.91; O 76: -2.71 0.87 -1.59; O 79: -0.02 -1.20 3.20; O 91: -2.89 1.35 1.63; O 112: -1.20 -3.27 -0.98; O 111: -2.85 -1.59 1.68; O 119: 1.44 -3.20 1.35; O 152: 2.59 0.85 2.79; In 0: 0.59 -3.09 -2.33; O 78: 2.20 3.28 0.12; O 135: 3.12 -1.56 -1.90", "about_this_form": ["Unlike most, this form came from a search of the whole cell, and its H lies within 3.5 Å of the site.", "In r²SCAN this form's highest filled level lies over the conduction edge or within 0.3 eV of it, so in a larger cell the band may take its electrons.", "Its H is bonded as at charge +1, and metals nearby trap the two further electrons. Except in Ga-rich films with no In, such forms nearly always lie over their site's form at +1 in HSE06, even with the Fermi level at the conduction edge.", "The film doesn't go back once this defect is undone, so its changes include a lasting rearrangement."], "atoms": [{"line": "O 1s of atom 98", "is": "a hydroxyl's O", "neighbours_(and_how_many_O_each_metal_has)": "Ga at 1.99 Å (4 O), In at 2.25 Å (5 O), In at 2.30 Å (6 O); H at 1.025 Å", "from_the_defect_Å": 1.02, "in_the_perfect_film": "Ga at 1.89 Å (4 O), In at 2.20 Å (5 O), In at 2.23 Å (6 O), In at 2.35 Å (5 O)", "moved_from_there_Å": 0.37, "initial-state_shift_in_r²SCAN_eV": 0.77, "of_which_the_change_from_the_perfect_film_eV": 0.75, "shift_with_the_hole_eV": {"r²SCAN": 1.22, "LAK": 1.31, "HSE06": 1.24}}, {"line": "In 3d of atom 0", "is": "a metal with a share of the trapped electrons", "neighbours": "O at 2.16, 2.25, 2.28 and 2.31 Å; nearest metal Zn at 3.08 Å", "from_the_defect_Å": 3.91, "in_the_perfect_film": "O at 2.11, 2.12, 2.18, 2.21 and 2.26 Å; nearest metal Ga at 3.14 Å", "moved_from_there_Å": 1.33, "s_electrons_gained_in_r²SCAN": 0.22, "initial-state_shift_in_r²SCAN_eV": 0.4, "of_which_the_change_from_the_perfect_film_eV": -0.16, "shift_with_the_hole_eV": {"r²SCAN": -0.68, "LAK": -0.69, "HSE06": -0.89}}], "other_atoms_within_4_Å": {"columns": "the atom (and its neighbours), its distance from the defect in Å, its initial-state shift in r²SCAN, and the change in that from the perfect film, in eV", "rows": ["O 138 (In3) 1.49 0.27 0.60", "In 9 (4 O, was 5 O) 2.59 0.26 0.45", "In 13 (5 O) 2.72 0.44 0.01", "Ga 39 (4 O) 2.72 0.38 0.43", "In 7 (6 O) 2.80 0.14 0.15", "O 140 (In2Ga) 2.91 0.00 0.40", "In 12 (5 O) 2.98 -0.14 0.07", "O 157 (InGaZn) 2.98 0.14 -0.05", "In 18 (5 O) 3.23 0.16 0.31", "O 74 (In2Ga) 3.25 0.13 -0.21", "O 76 (In2Ga) 3.26 -0.14 0.11", "O 79 (In2Zn, was In2GaZn) 3.42 -0.39 -0.23", "O 91 (InGaZn) 3.58 -0.06 0.21", "O 112 (In3Zn, was In2Zn) 3.62 -0.10 0.09", "O 111 (InGa2) 3.67 0.16 -0.08", "O 119 (In3Zn) 3.76 -0.03 0.12", "O 152 (In2Zn2, was In2Zn) 3.90 0.00 0.47", "O 78 (In2Zn) 3.95 0.36 0.24", "O 135 (In4) 3.98 0.13 0.27"]}, "initial-state_shifts_in_r²SCAN_of_the_cell's_90_O_other_than_a_hydroxyl's": {"mean_change_from_the_perfect_film_of_the_13_within_4_Å_eV": 0.15, "greatest_eV": {"here": 1.34, "at_the_same_sites_in_the_perfect_film": 1.16}, "number_over_+0.8_eV": {"here": 2, "at_the_same_sites_in_the_perfect_film": 4}}, "rough_addition_to_the_shifts_beside_the_defect_if_it_were_alone,_with_no_background_or_free_carriers,_as_a_point_charge_in_the_film's_calculated_static_permittivity_eV": -0.2, "mean_seconds_for_one_hole_on_16_vCPUs,_with_the_last_two_starting_from_r²SCAN's_orbitals": {"the start in PBEsol": 202, "r²SCAN": 384, "LAK": 492, "HSE06": 2146}, "run_times": ["r²SCAN ground state, with core levels and field gradients, in VASP, 2 runs (161 to 162 atoms): 564 to 581 s each on 16 vCPUs (AMD EPYC, Intel Xeon).", "single points with a core hole in r²SCAN, then LAK, then HSE06, in VASP, 2 runs (162 atoms): 2,912 to 3,539 s each on 16 vCPUs (AMD EPYC, Intel Xeon).", "LAK ground state, with core levels and field gradients, in VASP (162 atoms): 800 s on 16 vCPUs (AMD EPYC).", "HSE06 ground state, with core levels and field gradients, in VASP (162 atoms): 3,413 s on 16 vCPUs (Intel Xeon)."]}